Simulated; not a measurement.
{"formula": "BaCaS2", "space_group": "P6_3/mmc", "property": "spin–orbit splittings at the band edges", "method": {"name": "r²SCAN with spin–orbit coupling", "program": "dft", "known_error": "In our tests on 11 semiconductors with no atom heavier than tellurium, r²SCAN's split-off energies were typically 5% under the measured ones (in Carrier and Wei, arXiv:cond-mat/0403409), while its gaps are usually too narrow, and its spin splittings have had only one test against measurement (Sakano et al., arXiv:1205.3005)."}, "notes": ["The bands, and so the gap, were made self-consistent with spin–orbit coupling, with no atom moved.", "The crystal has an inversion, which with time reversal keeps every level twofold, so no band's spins are split.", "The remaining notes are on the crystal's structure and ground state.", "The gap in r²SCAN+rVV10 is typically 20 to 30% too narrow, by our tests."], "structure": {"cell": {"a": 4.195, "c": 14.248}, "sites": [["Ba", "2c", "1/3", "2/3", 0.25], ["Ca", "2a", 0, 0, 0], ["S", "4f", "1/3", "2/3", 0.6106]], "relaxed_in": "r²SCAN+rVV10", "starting_structure": "a calculated one from the Alexandria database"}, "values": {"r²SCAN_gap_without_the_coupling_eV": 2.41, "r²SCAN_gap_with_the_coupling_eV": 2.4, "valence_top_at": "Γ", "conduction_bottom_at": "M", "valence_spin_splitting_meV": 0, "valence_spin_splitting_coefficient_α_eV_Å": 0, "conduction_spin_splitting_meV": 0, "conduction_spin_splitting_coefficient_α_eV_Å": 0}, "ground_state": {"method": "r²SCAN+rVV10", "program": "dft", "energy_above_hull_meV_per_atom": 62, "magnetic_order": "none"}, "notes_on_the_results": {"notes": ["Without the coupling, neither edge is a threefold level that lies clear of the other bands, so no split-off energy is given."]}, "run_times": {"this_property": ["r²SCAN single point, 2 runs (8 atoms): 7 s (72 k-points) and 8 s (243 k-points) on 4 vCPUs (AMD EPYC).", "r²SCAN single point with band energies, 2 runs (8 atoms, 72 k-points): 8 s (bands at 8 k-points) and 13 s (bands at 47 k-points) on 4 vCPUs (AMD EPYC).", "r²SCAN+SOC single point with band energies (8 atoms, 72 k-points, with a search for the band edges over many further k-points): 8 s on 16 vCPUs (AMD EPYC).", "Together these used 4.5 vCPU-minutes."]}}